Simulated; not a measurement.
{"formula": "Ca3Ag2Al7", "space_group": "R-3m", "property": "electric field gradients and quadrupole couplings", "method": {"name": "r²SCAN", "program": "dft", "known_error": "In our tests on 74 crystals, 83 quadrupole couplings of various elements lay typically 10% from the measured ones, and within 25% four times in five, though small ones can be far off."}, "notes": ["The gradients are for atoms at rest. Vzz is the tensor's principal value of largest size. A coupling is the size of eQVzz/h, for the isotope's tabulated quadrupole moment Q (Stone, IAEA, INDC(NDS)-0833, 2021). A site's number counts its element's sites in the structure's order."], "caution": "Some of these results are doubtful; see the notes after them.", "structure": {"cell": {"a": 5.602, "c": 26.72}, "sites": [["Ca", "3a", 0, 0, 0], ["Ca", "6c", 0, 0, 0.1435], ["Ag", "6c", 0, 0, 0.3355], ["Al", "3b", 0, 0, 0.5], ["Al", "18h", 0.1694, 0.8306, 0.4152]], "relaxed_in": "r²SCAN", "starting_structure": "a measured one from the Crystallography Open Database"}, "values": {"sites": {"Ca1": {"Vzz_1e21_V_per_m2": 1.57, "asymmetry": 0.0, "isotope": "43Ca", "quadrupole_coupling_size_MHz": 1.55, "highest_NQR_line_MHz": 0.332}, "Ca2": {"Vzz_1e21_V_per_m2": -0.07, "asymmetry": 0.0, "isotope": "43Ca", "quadrupole_coupling_size_MHz": 0.073, "highest_NQR_line_MHz": 0.016}, "Ag": {"Vzz_1e21_V_per_m2": -3.99, "asymmetry": 0.0}, "Al1": {"Vzz_1e21_V_per_m2": 0.35, "asymmetry": 0.0, "Vzz_axis": "along c", "isotope": "27Al", "quadrupole_coupling_size_MHz": 1.23, "highest_NQR_line_MHz": 0.369}, "Al2": {"Vzz_1e21_V_per_m2": 0.7, "asymmetry": 0.9, "Vzz_axis": "at 64° to its shortest bond (to Ag)", "isotope": "27Al", "quadrupole_coupling_size_MHz": 2.5, "highest_NQR_line_MHz": 0.672}}}, "ground_state": {"method": "r²SCAN", "program": "dft", "energy_above_hull_meV_per_atom": 0, "magnetic_order": "none"}, "notes_on_the_results": {"notes": ["By Löwdin's projections, Al1's p orbital along the axis of Vzz holds 0.67 electrons, and the two across it 0.81 each on average; Al2's p orbital along the axis of Vzz holds 0.70 electrons, and the two across it 0.88 each on average. These counts move charge from anions to cations, so they compare only between sites with like neighbours, and to about 0.03 electron. So small an imbalance says little about the gradient.", "At Ca1, Ca2 and Ag, a coarser mesh of k-points may change the gradient by up to a quarter, or by 0.04 × 10²¹ V/m² where it is small.", "Where the asymmetry is near 1, Vzz's sign and axis say little."]}, "run_times": {"this_property": ["r²SCAN single point with electric field gradients (12 atoms, 864 k-points): 11 s on 16 vCPUs (Intel Xeon).", "r²SCAN single point with electric field gradients (12 atoms, 392 k-points): 6 s on 4 vCPUs (AMD EPYC).", "r²SCAN single point (12 atoms, 392 k-points): 9 s on 4 vCPUs (AMD EPYC).", "Together these used 3.9 vCPU-minutes."]}}